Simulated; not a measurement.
{"subject": "GaP with Tl on 3.12% of the Ga sites (7.7×10²⁰ cm⁻³)", "series": ["Dopants on 3.12% of the Ga sites of GaP (7.7×10²⁰ cm⁻³)", "Tl on Ga in GaP"], "host": {"name": "GaP", "space_group": "F-43m", "conventional_vectors_ang": {"a": [5.452, 0.0, 0.0], "b": [0.0, 5.452, 0.0], "c": [0.0, 0.0, 5.452]}, "about": "Its lattice was relaxed beforehand in our DFT code, with r²SCAN.", "conduction_edge_at": "0.86 of the way from Γ to X", "valence_edge_at": "Γ"}, "cell": {"about": "One neutral dopant in a periodic cell with the undoped lattice, so the dopants form an ordered array, all of them substitutional, with no pairs, clusters or compensating defects. It doesn't show whether so much can be dissolved, or how much of it would be active in a real sample. In particular, one neutral dopant can't form a negative DX centre by taking another's electron.", "formula": "Ga31P32Tl", "nearest_dopants_apart_ang": 10.9, "vectors_ang": [[10.904, 0.0, 0.0], [0.0, 10.904, 0.0], [0.0, 0.0, 10.904]]}, "structure": {"method": "r²SCAN in VASP 6.6.1 (our patched build), on a k-mesh of 3×3×3, through Γ, with our own optimiser. PBEsol first relaxed 6 starts with no symmetry in a cell of 64 atoms: the dopant on its site, with its neighbours moved out or in, with a bond broken in either of two ways, and shaken. r²SCAN then relaxed the lowest few there, each with the symmetry that it nearly had, and the best once more with no symmetry and a bond stretched. A form with less symmetry is taken only if it's lower by about 0.03 eV. In r²SCAN, a dopant whose valence differs from the replaced atom's began with a moment, and unless one is given lost it, or was lower without it. A hybrid's own relaxation, which wasn't run, might trap a carrier that this leaves free.", "site": "Ga site, beside 4 P", "point_group": "-43m", "keeps_the_site's_symmetry": true, "dopant's_move_ang": 0.0, "bonds_ang": ["P 2.533", "P 2.533", "P 2.533", "P 2.533"], "the_replaced_atom's_bonds_ang": ["P 2.361", "P 2.361", "P 2.361", "P 2.361"], "atoms_near_the_dopant_ang": ["Tl 0.000 0.000 0.000", "P -1.463 -1.463 1.462", "P -1.463 1.462 -1.463", "P 1.462 -1.463 -1.463", "P 1.462 1.462 1.462", "Ga 0.001 2.755 2.755", "Ga -0.001 2.755 -2.755", "Ga -0.001 -2.755 2.755", "Ga 0.001 -2.755 -2.755", "Ga 2.755 0.001 2.755", "Ga 2.755 -0.001 -2.755", "Ga 2.755 2.755 0.001", "Ga 2.755 -2.755 -0.001", "Ga -2.755 -0.001 2.755", "Ga -2.755 0.001 -2.755", "Ga -2.755 2.755 -0.001", "Ga -2.755 -2.755 0.001"]}, "lattice_strain": {"method": "r²SCAN in VASP 6.6.1 (our patched build): the doped cell's stress, less the undoped cell's and corrected for the plane waves' cutoff and the forces left on its atoms, over the host's stiffness. This is the strain that would free the cell, to first order, averaged over the dopant's orientations. It includes the free carriers' own effect. The bands below are at the undoped lattice, and the gap's further change is the undoped host's under this strain, in r²SCAN.", "known_error": "Against measured lattices, for 17 dopants in Si, Ge, diamond, GaAs, GaSb and two oxides, the median error in the strain over the dopants' density was 0.25 Å³, or 9%, with every sign right, which passed our check. In those oxides, Nb's in SrTiO₃ was 1% too large, and Sn's in In₂O₃ 37% too small. It has no layered host.", "mean_linear_strain_percent": 0.319, "linear_strain_over_the_dopants'_density_ang3": 4.14, "gap's_further_change_eV": 0.016}, "bands": {"method": "Each method is a self-consistent run in VASP 6.6.1 (our patched build) on the structure above, with a Gaussian smearing of 0.08 eV and no spin–orbit coupling. Our own script unfolds its orbitals by projecting them on the host's Bloch states. A doped cell's band edge is where most of the weight of the host's edge state has gone, so the dopant's own states may lie in the gap beyond it. Where the dopant splits degenerate states, an edge or valley is the mean of those that fold onto one k-point of the cell. Changes are from the same cell with no dopant, and an edge's own shift is against the mean potential at the cores of the host's atoms beyond the dopant's neighbours. A share on an atom is that of the weight within all the atoms' spheres. Carriers count as free where over half of their orbital (or 35%, if that gives a whole number of them) lies on the host's few states nearest the edge, or nearly all on its nearest dozen, and the edge itself holds some. Two filled orbitals that share one such state evenly count as one. The plane waves reach 430 eV, with the PAW files Ga_d_GW, P_GW and Tl_d_GW.", "known_error": "For 11 isovalent dopants in tetrahedral hosts and In₂O₃, HSE06's change of gap, with the lattice free, always had the measured sign, and a median error of 0.02 eV, or 18% (15 to 34% in the meta-GGAs). It missed our check on the differences between one host's dopants. In our tests on F in ZnO and Al in Si, a cutoff of 620 eV with finer grids moved the meta-GGAs' change of gap, Fermi level and mass by at most 1%. For Al in 54 atoms of Si, a finer k-mesh moved HSE06's by 3%, 1% and under 1%. The array's shape matters. For 147 dopants in two shapes of cell, scaled to one concentration, r²SCAN's change of gap differed by a median of 0.012 eV (28% of it), and for one in ten by over 0.04 eV, or more than its own size. ", "HSE06, a screened hybrid": {"k_mesh": "2×2×2, shifted off Γ", "spin": "It was run without spin.", "outcome": "It gives no free carriers.", "undoped_gap_eV": 2.262, "gap_change_eV": -0.035, "conduction_edge": {"shift_eV": 0.002, "weight_kept_percent": 98, "on_the_dopant_percent": 2.9}, "valence_edge": {"shift_eV": 0.037, "weight_kept_percent": 97, "on_the_dopant_percent": 1.7}, "gap_between_the_cell's_filled_and_empty_bands_at_the_k_points_run_eV": 2.227, "next_valleys": [{"band": "conduction", "at": "L", "from_the_edge_when_undoped_eV": 0.24, "change_eV": -0.011}, {"band": "conduction", "at": "Γ", "from_the_edge_when_undoped_eV": 0.508, "change_eV": -0.028}], "conduction_band_at_the_level_that_one_electron_for_each_dopant_would_reach": {"slope_over_the_undoped_band's": 0.99, "at_each_pair_of_k_points": [1.02, 0.98, 0.99, 0.99], "with_only_the_seven_nearest_put_down_to_the_array": 0.99, "with_the_array's_own_slowing": 0.97, "weight_kept_percent": 96, "on_the_dopant_percent": 2.8, "mostly_in_its_shell": "s", "on_the_replaced_atom_when_undoped_percent": 1.9}}, "r²SCAN, a meta-GGA": {"k_mesh": "6×6×6, shifted off Γ", "spin": "It was run without spin.", "outcome": "It gives no free carriers.", "undoped_gap_eV": 1.85, "gap_change_eV": -0.035, "conduction_edge": {"shift_eV": 0.001, "weight_kept_percent": 97, "on_the_dopant_percent": 3.2}, "valence_edge": {"shift_eV": 0.036, "weight_kept_percent": 97, "on_the_dopant_percent": 1.7}, "gap_between_the_cell's_filled_and_empty_bands_at_the_k_points_run_eV": 1.815, "next_valleys": [{"band": "conduction", "at": "L", "from_the_edge_when_undoped_eV": 0.184, "change_eV": -0.007}, {"band": "conduction", "at": "Γ", "from_the_edge_when_undoped_eV": 0.486, "change_eV": -0.028}], "conduction_band_at_the_level_that_one_electron_for_each_dopant_would_reach": {"slope_over_the_undoped_band's": 0.99, "at_each_pair_of_k_points": [1.02, 0.98, 0.99, 0.99], "with_only_the_seven_nearest_put_down_to_the_array": 0.99, "with_the_array's_own_slowing": 0.97, "weight_kept_percent": 95, "on_the_dopant_percent": 3.1, "mostly_in_its_shell": "s", "on_the_replaced_atom_when_undoped_percent": 1.9}}, "TASK, a meta-GGA made for band gaps": {"k_mesh": "6×6×6, shifted off Γ", "spin": "It was run without spin.", "outcome": "It gives no free carriers.", "undoped_gap_eV": 2.371, "gap_change_eV": -0.062, "conduction_edge": {"shift_eV": -0.019, "weight_kept_percent": 90, "on_the_dopant_percent": 7.1}, "valence_edge": {"shift_eV": 0.043, "weight_kept_percent": 98, "on_the_dopant_percent": 1.6}, "gap_between_the_cell's_filled_and_empty_bands_at_the_k_points_run_eV": 2.26, "next_valleys": [{"band": "conduction", "at": "L", "from_the_edge_when_undoped_eV": 0.232, "change_eV": -0.003}, {"band": "conduction", "at": "Γ", "from_the_edge_when_undoped_eV": 0.797, "change_eV": -0.017}], "conduction_band_at_the_level_that_one_electron_for_each_dopant_would_reach": {"slope_over_the_undoped_band's": 0.97, "at_each_pair_of_k_points": [1.04, 0.95, 0.96, 0.97], "with_only_the_seven_nearest_put_down_to_the_array": 0.95, "with_the_array's_own_slowing": 0.92, "weight_kept_percent": 87, "on_the_dopant_percent": 6.7, "mostly_in_its_shell": "s", "on_the_replaced_atom_when_undoped_percent": 1.9}}, "LAK, a meta-GGA made for gaps and bonding": {"k_mesh": "6×6×6, shifted off Γ", "spin": "It was run without spin.", "outcome": "It gives no free carriers.", "undoped_gap_eV": 2.245, "gap_change_eV": -0.044, "conduction_edge": {"shift_eV": -0.004, "weight_kept_percent": 96, "on_the_dopant_percent": 4.4}, "valence_edge": {"shift_eV": 0.04, "weight_kept_percent": 97, "on_the_dopant_percent": 1.8}, "gap_between_the_cell's_filled_and_empty_bands_at_the_k_points_run_eV": 2.201, "next_valleys": [{"band": "conduction", "at": "L", "from_the_edge_when_undoped_eV": 0.23, "change_eV": -0.011}, {"band": "conduction", "at": "Γ", "from_the_edge_when_undoped_eV": 0.665, "change_eV": -0.028}], "conduction_band_at_the_level_that_one_electron_for_each_dopant_would_reach": {"slope_over_the_undoped_band's": 0.99, "at_each_pair_of_k_points": [1.02, 0.97, 0.98, 0.99], "with_only_the_seven_nearest_put_down_to_the_array": 0.98, "with_the_array's_own_slowing": 0.96, "weight_kept_percent": 94, "on_the_dopant_percent": 4.3, "mostly_in_its_shell": "s", "on_the_replaced_atom_when_undoped_percent": 1.9}}, "agreement": "The methods agree on the number of free carriers. At the undoped lattice the gap narrows in HSE06, r²SCAN, TASK and LAK."}, "run_times": ["PBEsol relaxation of a doped cell in VASP, 6 runs (64 atoms): 158 to 366 s each on 8 vCPUs (AMD EPYC).", "r²SCAN relaxation of a doped cell in VASP, 2 runs (64 atoms): 437 to 2,347 s each on 32 vCPUs (AMD EPYC, Intel Xeon).", "r²SCAN stress of the doped cell in VASP (64 atoms): 999 s on 32 vCPUs (AMD EPYC).", "r²SCAN stress of the undoped cell in VASP (64 atoms): 1,033 s on 32 vCPUs (Intel Xeon).", "r²SCAN bands of the doped cell in VASP (64 atoms): 1,203 s on 32 vCPUs (AMD EPYC).", "r²SCAN bands of the undoped cell in VASP (64 atoms): 984 s on 32 vCPUs (AMD EPYC).", "TASK bands of the doped cell in VASP (64 atoms): 965 s on 32 vCPUs (AMD EPYC).", "TASK bands of the undoped cell in VASP (64 atoms): 3,994 s on 32 vCPUs (AMD EPYC).", "LAK bands of the doped cell in VASP (64 atoms): 655 s on 32 vCPUs (AMD EPYC).", "LAK bands of the undoped cell in VASP (64 atoms): 972 s on 32 vCPUs (AMD EPYC).", "HSE06 bands of the doped cell in VASP (64 atoms): 6,249 s on 32 vCPUs (AMD EPYC).", "HSE06 bands of the undoped cell in VASP (64 atoms): 5,835 s on 32 vCPUs (AMD EPYC)."]}